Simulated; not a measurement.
{"material": "amorphous La₀.₉Sr₀.₁O₁.₄₅ on Si", "family": "amorphous insulators on silicon, germanium and other cubic channels", "design": {"channel": "Si", "host": "La", "guest": "Sr", "share": 0.1, "nitrogen": 0}, "what": "one cell of amorphous La₀.₉Sr₀.₁O₁.₄₅", "formula": "La34Sr4O55", "method": "Quenched from the melt with the learned potential PET-MAD, which also gave the vibrations, and relaxed with its cell in r²SCAN (our DFT code). The gap with vibrations is from one snapshot, so its difference from the gap at rest is noisy. A gap is at Γ. It passes over one filled level for every 20 anions, and up to as many empty ones that are spread over fewer than ten atoms. The optical permittivity is from r²SCAN in VASP.", "check_against_measurements": {"summary": "This method failed its check, against internal photoemission from one group on 12 channels and photoemission from seven groups on silicon. Between channels, a change in the insulator's conduction edge over the channel's valence edge was 0.68 eV off (root mean square), where 0.5 was allowed and predicting no change gives 0.70. A change of insulator was 0.69 eV off for electrons, against 0.64, and 0.87 for holes, against 0.92. Without silica, both were about twice as far off as predicting no change. Against internal photoemission, the conduction edges of insulators other than silica lay 0.5 eV too low on silicon, on average, and 0.5 eV too high on germanium. Barriers for holes were 0.7 eV too high on average, and Al₂O₃'s and HfO₂'s on silicon 0.9 to 2.3 eV too high. Nine of the alloy channels weren't compared, SiGe among them. The channel's gap, which the barrier for electrons subtracts, is unchecked, as are the density, the permittivity and the bonds.", "properties": {}}, "caveats": ["By our own rule, a cell is partly crystallised if its cations' strongest Bragg peak is over half a perfect crystal's. Glassy ones have 0.15 to 0.4 of it, and some lie between.", "The hybrid's gaps of these glasses can miss those of real films by about 2 eV either way. Silica's is 9.9 eV against a measured 8.9 (Afanas'ev and Stesmans, 2000)."], "quench_ps": 13.8, "partly_crystallised": false, "density_g_cm3": 5.966, "optical_permittivity_zz": 4.134, "gap_ev": {"r2scan": 3.811, "hse06": 4.784, "dielectric_dependent_pbe0": 5.449, "dielectric_dependent_pbe0_with_vibrations": 5.139}, "cations": {"La": {"anions_around": 6.176, "median_bond_angstrom": 2.448}, "Sr": {"anions_around": 6.25, "median_bond_angstrom": 2.634}}, "largest_force_left_ev_angstrom": 0.329, "structure_from_learned_potential": {"lattice_angstrom": [[11.794, 0.0, 0.0], [0.0, 11.794, 0.0], [0.0, 0.0, 11.794]], "sites_fractional": [["O", 0.838, 0.7496, 0.1813], ["O", 0.4724, 0.8694, 0.2735], ["Sr", 0.4824, 0.7011, 0.4009], ["La", 0.6851, 0.5787, 0.5451], ["O", 0.2445, 0.6652, 0.0864], ["La", 0.0055, 0.007, 0.2263], ["La", 0.3337, 0.3678, 0.5764], ["La", 0.6776, 0.856, 0.246], ["O", 0.4236, 0.13, 0.9429], ["O", 0.9816, 0.1385, 0.6876], ["O", 0.2034, 0.0651, 0.8301], ["O", 0.7478, 0.0847, 0.6205], ["O", 0.0114, 0.725, 0.9888], ["La", 0.0179, 0.3473, 0.0832], ["La", 0.5518, 0.9688, 0.952], ["O", 0.9269, 0.267, 0.9155], ["O", 0.1303, 0.9632, 0.071], ["O", 0.1416, 0.3647, 0.4871], ["O", 0.0617, 0.8291, 0.2938], ["La", 0.5424, 0.2735, 0.0347], ["La", 0.1998, 0.9123, 0.4162], ["O", 0.2665, 0.9354, 0.6061], ["O", 0.584, 0.6647, 0.2263], ["Sr", 0.6417, 0.8996, 0.6171], ["O", 0.3745, 0.2556, 0.4209], ["O", 0.5967, 0.0775, 0.1283], ["O", 0.2062, 0.3552, 0.7357], ["La", 0.9004, 0.7718, 0.4205], ["O", 0.169, 0.4268, 0.9768], ["O", 0.4302, 0.2495, 0.7053], ["La", 0.0293, 0.6593, 0.1694], ["O", 0.4823, 0.8858, 0.7713], ["O", 0.8562, 0.6716, 0.5841], ["O", 0.5426, 0.709, 0.6045], ["O", 0.5106, 0.0486, 0.5589], ["La", 0.3026, 0.4639, 0.124], ["La", 0.7515, 0.1656, 0.2173], ["O", 0.4034, 0.3841, 0.946], ["O", 0.2759, 0.0527, 0.2912], ["O", 0.1637, 0.7421, 0.7668], ["La", 0.3498, 0.739, 0.6567], ["La", 0.8005, 0.1299, 0.8025], ["O", 0.6351, 0.2067, 0.3807], ["O", 0.6289, 0.5079, 0.9639], ["La", 0.9541, 0.6976, 0.7472], ["La", 0.1984, 0.5638, 0.4176], ["La", 0.0885, 0.9657, 0.6917], ["O", 0.3748, 0.5291, 0.3148], ["O", 0.7201, 0.9589, 0.8516], ["La", 0.2074, 0.5396, 0.816], ["La", 0.3066, 0.0573, 0.1012], ["La", 0.8411, 0.8408, 0.9849], ["O", 0.0055, 0.5991, 0.373], ["La", 0.6011, 0.6846, 0.8451], ["La", 0.9077, 0.4214, 0.359], ["La", 0.0311, 0.0887, 0.9453], ["O", 0.9358, 0.2469, 0.2495], ["O", 0.0015, 0.5094, 0.7634], ["La", 0.6079, 0.2194, 0.5789], ["O", 0.9967, 0.9024, 0.5321], ["La", 0.5236, 0.4226, 0.788], ["La", 0.4303, 0.7425, 0.1301], ["Sr", 0.4722, 0.0723, 0.3552], ["La", 0.5292, 0.3781, 0.3327], ["La", 0.3866, 0.048, 0.7146], ["La", 0.8993, 0.1086, 0.4918], ["La", 0.2676, 0.2566, 0.8909], ["O", 0.1604, 0.1958, 0.0698], ["O", 0.6946, 0.791, 0.4262], ["O", 0.5384, 0.4157, 0.5434], ["O", 0.412, 0.6055, 0.8112], ["La", 0.7139, 0.5517, 0.1478], ["O", 0.0767, 0.095, 0.4012], ["O", 0.146, 0.4253, 0.2347], ["La", 0.1956, 0.2416, 0.3323], ["O", 0.6755, 0.5302, 0.7306], ["O", 0.8786, 0.3108, 0.5233], ["O", 0.908, 0.4988, 0.1467], ["O", 0.4093, 0.2946, 0.1771], ["La", 0.1818, 0.8142, 0.9548], ["O", 0.663, 0.3457, 0.1716], ["O", 0.287, 0.7403, 0.4539], ["O", 0.3675, 0.8876, 0.0192], ["O", 0.6702, 0.2764, 0.8105], ["Sr", 0.8094, 0.4518, 0.864], ["O", 0.7997, 0.6881, 0.8643], ["O", 0.9814, 0.917, 0.8498], ["La", 0.0242, 0.3382, 0.6556], ["O", 0.2659, 0.556, 0.6096], ["O", 0.7259, 0.495, 0.3593], ["O", 0.6116, 0.7942, 0.0255], ["O", 0.883, 0.0328, 0.0706], ["O", 0.8273, 0.9988, 0.325]]}, "structure_after_r2scan": {"lattice_angstrom": [[11.198, 0.148, -0.031], [0.148, 12.197, -0.37], [-0.031, -0.37, 12.145]], "sites_fractional": [["O", 0.8955, 0.8121, 0.167], ["O", 0.4516, 0.889, 0.269], ["Sr", 0.5521, 0.6773, 0.3927], ["La", 0.7012, 0.5142, 0.5781], ["O", 0.2539, 0.6429, 0.1611], ["La", 0.0253, 0.9654, 0.2429], ["La", 0.3034, 0.3796, 0.5787], ["La", 0.6904, 0.8703, 0.2242], ["O", 0.4244, 0.126, 0.9439], ["O", 0.9598, 0.1529, 0.6817], ["O", 0.1952, 0.047, 0.8176], ["O", 0.718, 0.0895, 0.6158], ["O", 0.057, 0.7179, 0.9625], ["La", 0.0015, 0.3372, 0.0932], ["La", 0.5745, 0.982, 0.957], ["O", 0.9178, 0.2928, 0.8897], ["O", 0.1035, 0.966, 0.05], ["O", 0.1034, 0.3471, 0.5145], ["O", 0.1144, 0.822, 0.341], ["La", 0.5451, 0.2707, 0.0327], ["La", 0.2917, 0.9165, 0.4159], ["O", 0.2547, 0.8964, 0.6135], ["O", 0.5933, 0.69, 0.1952], ["Sr", 0.6599, 0.8963, 0.5791], ["O", 0.3639, 0.2533, 0.4299], ["O", 0.6119, 0.0532, 0.147], ["O", 0.2096, 0.3899, 0.7541], ["La", 0.9163, 0.7537, 0.4163], ["O", 0.125, 0.4756, 0.0281], ["O", 0.3648, 0.2036, 0.6821], ["La", 0.0376, 0.6445, 0.1336], ["O", 0.5402, 0.8991, 0.7684], ["O", 0.8909, 0.6059, 0.5397], ["O", 0.578, 0.6929, 0.6114], ["O", 0.4664, 0.0132, 0.5273], ["La", 0.2941, 0.4253, 0.1409], ["La", 0.7704, 0.1673, 0.2222], ["O", 0.3817, 0.3756, 0.962], ["O", 0.2365, 0.0534, 0.2691], ["O", 0.1732, 0.7103, 0.7512], ["La", 0.3456, 0.7037, 0.635], ["La", 0.7757, 0.1652, 0.7903], ["O", 0.6434, 0.1974, 0.3976], ["O", 0.6229, 0.452, 0.9901], ["La", 0.9646, 0.7001, 0.7072], ["La", 0.2305, 0.6152, 0.3619], ["La", 0.0597, 0.9839, 0.6445], ["O", 0.4041, 0.5065, 0.2974], ["O", 0.7809, 0.0321, 0.9239], ["La", 0.1862, 0.5538, 0.8646], ["La", 0.2868, 0.071, 0.0836], ["La", 0.8676, 0.8408, 0.965], ["O", 0.0173, 0.5965, 0.327], ["La", 0.6001, 0.7137, 0.812], ["La", 0.9485, 0.44, 0.4128], ["La", 0.0035, 0.0923, 0.9389], ["O", 0.9255, 0.2596, 0.3395], ["O", 0.9977, 0.5238, 0.7797], ["La", 0.5475, 0.1961, 0.5766], ["O", 0.9252, 0.8499, 0.5842], ["La", 0.5143, 0.435, 0.8169], ["La", 0.4146, 0.7608, 0.131], ["Sr", 0.4734, 0.097, 0.3055], ["La", 0.5292, 0.3641, 0.3516], ["La", 0.382, 0.0133, 0.7081], ["La", 0.8647, 0.152, 0.4874], ["La", 0.2722, 0.2402, 0.8574], ["O", 0.1604, 0.2121, 0.0178], ["O", 0.7153, 0.8043, 0.3974], ["O", 0.5249, 0.3973, 0.575], ["O", 0.4111, 0.6134, 0.8124], ["La", 0.6895, 0.5202, 0.1656], ["O", 0.065, 0.0667, 0.458], ["O", 0.1338, 0.3727, 0.248], ["La", 0.1601, 0.2184, 0.3633], ["O", 0.675, 0.5271, 0.7673], ["O", 0.8432, 0.3542, 0.5686], ["O", 0.8814, 0.5105, 0.1031], ["O", 0.4082, 0.2545, 0.1771], ["La", 0.1843, 0.8525, 0.8951], ["O", 0.6578, 0.3317, 0.189], ["O", 0.3542, 0.7417, 0.443], ["O", 0.3678, 0.8947, 0.0044], ["O", 0.6014, 0.2544, 0.8023], ["Sr", 0.83, 0.4999, 0.9018], ["O", 0.8086, 0.7142, 0.8336], ["O", 0.9964, 0.9062, 0.8242], ["La", 0.0035, 0.3465, 0.6962], ["O", 0.2617, 0.5606, 0.542], ["O", 0.6811, 0.5039, 0.3761], ["O", 0.6527, 0.8196, 0.0057], ["O", 0.9401, 0.1485, 0.1151], ["O", 0.8359, 0.012, 0.3138]]}, "run_times": ["r²SCAN and HSE06 on the channel's crystal in our DFT code (8 atoms): 26 s on 16 vCPUs (Intel Xeon).", "melt, quench and vibrations of the glass with PET-MAD, 6 runs (93 atoms): 1,514 to 1,642 s each on 4 vCPUs (AMD EPYC).", "r²SCAN relaxation of the glass in our DFT code, 6 runs (93 atoms): 165 to 1,077 s each on 16 vCPUs (AMD EPYC, Intel Xeon).", "levels of the glass in our DFT code, once with HSE06 and twice with dielectric-dependent PBE0, 6 runs (93 atoms): 235 to 712 s each on 16 vCPUs (AMD EPYC, Intel Xeon).", "melt and quench of the insulator on the channel with PET-MAD, 10 runs (202 atoms): 482 to 1,127 s each on 16 vCPUs (AMD EPYC, Intel Xeon).", "r²SCAN relaxation of the stack in our DFT code, 10 runs (202 atoms): 127 to 354 s each on 16 vCPUs (AMD EPYC, Intel Xeon)."]}